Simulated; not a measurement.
{"formula": "Y6AgGa2", "space_group": "Immm", "property": "Bader charges", "method": {"name": "r²SCAN, with Bader's analysis of the density", "program": "our DFT code", "known_error": "In our tests on over 100 crystals, our DFT code's and VASP's mean charges of an element differed by 0.01 e in the median, and by about 0.3 e at most, in perchlorates, where our DFT code's match a calculation with all the electrons."}, "notes": ["Sites are numbered by element in the order of the structure's list, and are given only where an element's atoms differ by 0.05 e or more.", "A Bader charge is not an oxidation state: in a salt it's usually smaller, and in an alloy it also counts how the atoms share the space.", "Our own script averages the atoms' charges, and gives any maximum of the density on a bond between two like atoms of a non-metal or metalloid to those atoms.", "Electrons between the atoms, as in an electride, count as an atom's unless the density has a maximum there."], "structure": {"cell": {"a": 9.648, "b": 9.7, "c": 10.427}, "sites": [["Y", "8l", 0, 0.299, 0.3236], ["Y", "8m", 0.1948, 0, 0.2477], ["Y", "8n", 0.1795, 0.2743, 0], ["Ag", "2a", 0, 0, 0], ["Ag", "2c", 0.5, 0.5, 0], ["Ga", "4e", 0.3546, 0, 0], ["Ga", "4j", 0.5, 0, 0.3798]], "relaxed_in": "r²SCAN", "starting_structure": "a calculated one from the Alexandria database"}, "values": {"mean_charges_e": {"Y": 1.13, "Ag": -2.56, "Ga": -2.1}, "charges_of_unlike_sites_e": {"Y1": 1.26, "Y2": 0.81, "Y3": 1.3, "Ag1": -2.27, "Ag2": -2.85, "Ga1": -2.05, "Ga2": -2.15}, "mean_basin_volumes_Å3": {"Y": 22.6, "Ag": 43.8, "Ga": 32.2}}, "ground_state": {"method": "r²SCAN", "program": "our DFT code", "energy_above_hull_meV_per_atom": 22, "magnetic_order": "none"}, "run_times": {"this_property": ["Our DFT code, r²SCAN single point with Bader charges (18 atoms, 192 k-points): 29 s on 16 vCPUs (Intel Xeon)."]}}